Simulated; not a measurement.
{"formula": "Sc4NBrCl4", "space_group": "C2/m", "property": "band gap", "method": {"name": "HSE06, without phonons or spin–orbit coupling", "program": "dft", "known_error": "In our tests HSE06 closed several narrow gaps, of up to 0.3 eV, and an optical one of 0.75 eV. A zero can also be false where the real crystal has a lower symmetry."}, "notes": ["The calculation keeps the crystal's symmetry, so it could miss a gap that needs orbitals or charges to order, or atoms to pair."], "caution": "The crystal's structure or ground state is in some doubt; see the notes after the results.", "structure": {"cell": {"a": 15.857, "b": 3.482, "c": 7.466, "beta": 103.8}, "sites": [["Sc", "4i", 0.1392, 0, 0.0726], ["Sc", "4i", 0.5001, 0, 0.1944], ["N", "2a", 0, 0, 0], ["Br", "2c", 0, 0, 0.5], ["Cl", "4i", 0.331, 0, 0.1606], ["Cl", "4i", 0.3348, 0, 0.672]], "relaxed_in": "r²SCAN", "starting_structure": "a calculated one from the Open Quantum Materials Database"}, "values": {"band_gap_eV": 0.0}, "ground_state": {"method": "r²SCAN", "program": "dft", "energy_above_hull_meV_per_atom": 30, "band_gap_eV": 0.0, "magnetic_order": "none"}, "notes_on_the_results": {"notes": ["The valence and conduction bands overlap, by at least 0.09 eV.", "The remaining notes are on the crystal's structure and ground state.", "The ground state's bands, in r²SCAN, touch or overlap only slightly, and that functional can close a real gap."]}, "run_times": {"this_property": ["HSE06 single point with band energies (10 atoms, 96 k-points, bands at 8 k-points): 49 s on 16 vCPUs (Intel Xeon)."]}}